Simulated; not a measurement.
{"property": "binding of a point defect to a dislocation", "host": "GaN", "host_structure": "wurtzite", "dislocation": "threading screw (c-type) dislocation", "burgers_vector": "[0001], 5.18 Å long", "line": "[0001]", "form": "a bonding that the learned potential proposed", "defect": "Ca in place of Ga", "series": ["Substitutes for Ga, and its vacancy, at the threading screw (c-type) dislocation in GaN, by defect", "Ca in place of Ga at the dislocations of GaN, by dislocation"], "definition": "The defect's energy in the perfect crystal less that at its best place found at the core, each over the same cell without it, so that a positive value means attraction. The defect is defined by the atoms added and removed, and may take any shape. The main value has the Fermi level at the middle of each method's own gap, and on each side the charge that HSE06 makes stable there, among those found. The cores' own bands keep their filling.", "cell": "A periodic cell of 672 atoms, 10.4 Å long along the line, has two straight dislocations of opposite sign. Each lies 18 Å from the nearest other, and the cell was strained to cancel its mean stress, except along the line. One dislocation takes the defect.", "method": "Plane-wave PAW DFT in our DFT code, at 0 K, with no vibrations or spin–orbit coupling. Every run has a cutoff of 330 eV (the middle of its fade, and below the program's default for many elements) and Gaussian smearing of 0.01 eV. r²SCAN relaxed the structures, at its own lattice. The values in HSE06 and a dielectric-dependent r²SCAN hybrid (18.4% exact exchange, which is 1/ε∞ in r²SCAN) are single points on those. Each supercell's energy follows our DFT code's search for lower electronic states, magnetic ones included. The reference is a perfect supercell of 672 atoms with the same length along the line. Forces are under 0.02 eV/Å, at the k-point (¼, ¼, ¼). Charged cells have Kumagai and Oba's correction, with r²SCAN's static permittivity (a mean of 9.9), and the two cells are aligned by the potential at the atoms farthest from the cores. A charge counts only where our own test finds its carriers bound to the defect, and not spread through the cell or along a core. A carrier that only a hybrid's own relaxation would trap is missed.", "search": "At the core the learned potential PET-MAD made 62 relaxations, from unlike sites and from random leaps. At each charge of the main search another learned potential relaxed 42 starts. DFT relaxed 23 structures: the lowest of those and some sites picked for their strain or bonding, and at other charges its own lowest and some with a bond opened. The perfect crystal was searched likewise, with 6 in DFT.", "known_errors": "This kind of calculation missed its small check against measurements. In Si, r²SCAN binds neutral O 44% and neutral B 90% more strongly than measured, and neutral Au 53% more weakly, though measurements average over sites. A weaker check of sites, mostly against images of nitride alloys, passed with 9 of 10: in eight cases in GaN, AlN and diamond (four from one experiment) r²SCAN puts the solute on the observed side of the core, as its size alone would, and in GaN it picks the dislocation that gathers more Al, but not the one that gathers more Mg. Binding energies in other hosts, and the charge levels, are unchecked. In 15 repeats, a cell with 1.8 times the atoms changed r²SCAN's binding by 0.025 eV (3%) on average, and by up to 0.08 eV (20%) for a charged dopant in GaAs. In 5, a longer line changed it by 0.016 eV (1%) on average. In 29 random cases, two searches from different seeds, one twice as wide and neither with exchanges of atoms, gave main values within 0.05 eV in 25. For a vacancy and an interstitial in SiC they differed by 0.6 and 0.7 eV (19 and 66%). In 6 cases the energy at some charge differed by over 0.1 eV, so the other charges and the levels are less sure. On 67 bindings in 14 semiconductors, r²SCAN in VASP differed by 0.024 eV (2%) on average, and at most by 0.18 eV (43%), for Cu in InP. That leaves out five in which VASP ended in another spin state, and those in which it gave no value. In 58 tests of r²SCAN, PBEsol and RPBE on small cells, these settings gave forces within 0.5% of those at 600 eV with the default cores.", "charge": {"at_the_core": 0, "in_the_perfect_crystal": -1}, "binding_energy_eV": {"r²SCAN": 1.88, "HSE06": 1.94, "dielectric-dependent r²SCAN hybrid": 1.99}, "agreement": "All find attraction. They span 0.11 eV, or 6% of their mean size.", "by_charge": {"+3": {"r²SCAN at the core": "changes the other dislocation's bonds, probably by passing carriers to it", "r²SCAN in the perfect crystal": "leaves holes in a band"}, "+1": {"r²SCAN at the core": "5 N at 2.30–2.63 Å, 0.0 μB", "r²SCAN in the perfect crystal": "4 N at 2.23–2.25 Å, 1.9 μB", "binding_eV": {"r²SCAN": 4.06, "HSE06": 4.85}}, "0": {"r²SCAN at the core": "5 N + 1 Ga at 2.27–2.77 Å, 1.0 μB", "r²SCAN in the perfect crystal": "4 N at 2.23–2.25 Å, 1.0 μB", "binding_eV": {"r²SCAN": 2.93, "HSE06": 3.29}}, "−1": {"r²SCAN at the core": "4 N + 2 Ga at 2.28–2.81 Å, 0.0 μB", "r²SCAN in the perfect crystal": "4 N at 2.22–2.25 Å, 0.0 μB", "binding_eV": {"r²SCAN": 1.74, "HSE06": 1.73}}}, "charge_levels": {"about": "Transitions between the charges that count, in eV above the perfect crystal's valence edge, so with no shallow, hydrogen-like ones. HSE06 has only the charges that r²SCAN makes stable in or near its gap, at the core or in the crystal. The core's are given only within the window in which the clean core stays neutral, as judged by the clean array's bands and by opening a bond to trap two carriers, with like trials of one.", "r²SCAN": {"crystal's_gap": 2.37, "in_the_perfect_crystal": {"0/−1": 0.14}, "window": [1.02, 2.25], "at_the_core": {"+1/0": 1.11, "0/−1": 1.33}, "binding_eV_with_the_Fermi_level_at_the_window's_ends": [2.14, 1.74]}, "HSE06": {"crystal's_gap": 3.21, "in_the_perfect_crystal": {"+1/0": 0.03, "0/−1": 0.25}, "window": [1.36, 3.07], "at_the_core": {"+1/0": 1.59, "0/−1": 1.81}, "binding_eV_with_the_Fermi_level_at_the_window's_ends": [2.41, 1.73]}}, "by_place": {"about": "r²SCAN's binding at each unlike place that it relaxed, with the charge −1 there and in the perfect crystal.", "columns": ["x from the core's middle (Å)", "y", "the clean site's volume (% over the crystal's)", "nearest atoms", "binding (eV)"], "rows": [[1.8, 1.7, 2.4, "4 N + 2 Ga at 2.28–2.81 Å", 1.74], [-2.7, -0.3, 0.9, "5 N + 1 Ga at 2.29–2.78 Å", 1.33], [0.2, -2.2, 4.3, "4 N at 2.23–2.34 Å", 1.28], [0.0, -1.6, 4.3, "5 N + 1 Ga at 2.40–2.97 Å", 1.2], [1.8, 0.2, -2.9, "5 N + 2 Ga at 2.20–2.73 Å", 0.53], [-10.8, -8.9, 0.0, "4 N at 2.22–2.25 Å", -0.02, "between the dislocations"], [1.8, -3.5, -3.5, "4 N at 2.17–2.24 Å", -0.29], [-0.1, -0.9, 9.0, "5 N + 1 Ga at 2.25–2.64 Å", -0.77]]}, "structures_in_r²SCAN": {"about": "Of the main states. Atoms are given in Å from the guest, with z along the line, and at the core y normal to {1-100}. The crystal's nearest neighbours are 1.95 Å apart. A Löwdin charge depends on its basis, and suits only a comparison of the two places.", "clean_core": {"period_ang": 5.18, "in_5.18_ang_of_line": {"rings_of_3_4_5_or_7_atoms": {"4": 2, "7": 12}, "atoms_without_their_four_usual_neighbours": {"Ga bonded to 1 Ga and 3 N": 2, "N bonded to 3 Ga and 1 N": 2}}, "shortest_and_longest_bonds_ang": {"Ga–N": [1.88, 2.18], "Ga–Ga": [2.25, 2.25], "N–N": [1.48, 1.48]}, "least_and_greatest_bond_angle_deg": [73, 135]}, "at_the_core": {"ang_from_the_core's_middle": 2.7, "clean_site's_Voronoi_volume_percent_over_the_crystal's": 0.9, "clean_site's_neighbours": {"N": 4}, "electron's_potential_energy_at_the_clean_site_over_the_far_atoms'_eV": -0.24, "nearest_atoms": "5 N + 1 Ga at 2.27–2.77 Å", "ang_off_its_site": 0.37, "host_atoms_that_moved_over_0.3_bonds": 1, "Lowdin_charge_e": 1.85, "moment_added_to_the_cell_muB": 1.0, "guest's_Hirshfeld_moment_muB": 0.02, "atoms": ["Ca 0.00 0.00 0.00", "N -2.03 0.66 -0.78", "N -0.15 -2.27 -0.02", "N -0.40 -0.43 2.25", "N 1.93 0.80 -1.27", "Ga 1.18 0.55 2.40", "N 1.13 2.29 1.06", "N 2.80 -0.07 -0.72", "Ga -0.25 -2.15 -1.96", "N -0.38 -0.30 -3.03", "Ga 1.44 2.61 -0.91", "Ga -1.92 2.48 -0.40", "Ga -1.92 0.60 2.54", "Ga 2.97 -0.53 1.54", "Ga -1.98 0.68 -2.68", "Ga 1.25 0.70 -3.10", "N -1.93 2.39 1.57", "Ga -3.46 -0.27 0.06"]}, "in_the_perfect_crystal": {"nearest_atoms": "4 N at 2.22–2.25 Å", "ang_off_its_site": 0.08, "host_atoms_that_moved_over_0.3_bonds": 0, "Lowdin_charge_e": 1.83, "moment_added_to_the_cell_muB": 0.0, "charge_correction_eV": 0.04, "atoms": ["Ca 0.00 0.00 0.00", "N 0.00 2.13 -0.66", "N -1.84 -1.06 -0.66", "N 1.84 -1.06 -0.65", "N 0.00 0.00 2.25", "N 0.00 0.00 -3.10", "Ga 0.00 1.89 -2.54", "Ga -1.64 -0.95 -2.54", "Ga 1.64 -0.95 -2.54", "Ga -1.60 2.81 0.07", "Ga -3.23 -0.02 0.07", "Ga 1.60 2.81 0.07", "Ga -1.64 -2.79 0.07", "Ga 1.64 -2.79 0.07", "Ga 3.24 -0.02 0.07", "Ga -1.59 -0.92 2.70", "Ga 0.00 1.84 2.70", "Ga 1.59 -0.92 2.70"]}}, "run_times": ["r²SCAN relaxation of the host alone in the dipole's cell, with a search for lower electronic states, in our DFT code (672 atoms): 733 s on 32 vCPUs (AMD EPYC).", "a search of a defect's sites and shapes, with the learned potential PET-MAD, 2 runs (672 atoms): 234 to 302 s each on 16 vCPUs (AMD EPYC).", "r²SCAN relaxation of the defect in the dipole's cell, with a search for lower electronic states, in our DFT code, 23 runs (672 atoms): 39 to 511 s each on one H100.", "relaxations with a learned potential, and not DFT, 8 runs (672 atoms): 6 to 16 s each on one shared H100.", "r²SCAN relaxation of the host after the guest has left, in the dipole's cell, with a search for lower electronic states, in our DFT code, 2 runs (672 atoms): 41 to 43 s each on one H100.", "HSE06 single point of the defect in the dipole's cell, with a search for lower electronic states, in our DFT code, 3 runs (672 atoms): 83 to 90 s each on one H100.", "HSE06 single point of the host alone in the dipole's cell, with a search for lower electronic states, in our DFT code (672 atoms): 83 s on one H200.", "r²SCAN relaxation of carriers that the clean core traps, in the dipole's cell, with a search for lower electronic states, in our DFT code, 8 runs (672 atoms): 875 to 9,835 s each on 32 vCPUs (AMD EPYC, AMD EPYC 9755, Intel Xeon).", "HSE06 single point of carriers that the clean core traps, in the dipole's cell, with a search for lower electronic states, in our DFT code (672 atoms): 83 s on one H200.", "HSE06 single point of carriers that the clean core traps, in the dipole's cell, with a search for lower electronic states, in our DFT code, which lacked memory, which ended unfinished, 2 runs: 1,740 to 2,451 s each on 60 vCPUs (AMD EPYC).", "HSE06 single point of carriers that the clean core traps, in the dipole's cell, with a search for lower electronic states, in our DFT code, 2 runs (672 atoms): 4,085 to 4,305 s each on 32 vCPUs (Intel Xeon).", "dielectric-dependent r²SCAN hybrid single point of the defect in the dipole's cell, with a search for lower electronic states, in our DFT code (672 atoms): 122 s on one H100.", "dielectric-dependent r²SCAN hybrid single point of the host alone in the dipole's cell, with a search for lower electronic states, in our DFT code (672 atoms): 111 s on one H100.", "r²SCAN relaxation of the host alone in the perfect supercell, with a search for lower electronic states, in our DFT code (672 atoms): 531 s on 32 vCPUs (AMD EPYC).", "r²SCAN relaxation of the defect in the perfect supercell, with a search for lower electronic states, in our DFT code, 6 runs (672 atoms): 38 to 299 s each on one H100.", "HSE06 single point of the defect in the perfect supercell, with a search for lower electronic states, in our DFT code, 3 runs (672 atoms): 82 to 300 s each on one H100.", "HSE06 single point of the host alone in the perfect supercell, with a search for lower electronic states, in our DFT code (672 atoms): 81 s on one H100.", "HSE06 single point of the defect in the perfect supercell, with a search for lower electronic states, in our DFT code, which lacked memory, which ended unfinished: 1,179 s on 60 vCPUs (AMD EPYC).", "dielectric-dependent r²SCAN hybrid single point of the defect in the perfect supercell, with a search for lower electronic states, in our DFT code (672 atoms): 107 s on one H100.", "dielectric-dependent r²SCAN hybrid single point of the host alone in the perfect supercell, with a search for lower electronic states, in our DFT code (672 atoms): 99 s on one H200."]}